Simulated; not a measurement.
{"formula": "MgAg2Ga5", "space_group": "Pbam", "property": "Bader charges", "method": {"name": "r²SCAN, with Bader's analysis of the density", "program": "our DFT code", "known_error": "In our tests on over 100 crystals, our DFT code's and VASP's mean charges of an element differed by 0.01 e in the median, and by about 0.3 e at most, in perchlorates, where our DFT code's match a calculation with all the electrons."}, "notes": ["Sites are numbered by element in the order of the structure's list, and are given only where an element's atoms differ by 0.05 e or more.", "A Bader charge is not an oxidation state: in a salt it's usually smaller, and in an alloy it also counts how the atoms share the space.", "Our own script averages the atoms' charges, and gives any maximum of the density on a bond between two like atoms of a non-metal or metalloid to those atoms.", "Electrons between the atoms, as in an electride, count as an atom's unless the density has a maximum there."], "values": {"mean_charges_e": {"Mg": 1.58, "Ag": -0.45, "Ga": -0.14}, "charges_of_unlike_sites_e": {"Ga1": -0.44, "Ga2": 0.03, "Ga3": -0.15}, "mean_basin_volumes_Å3": {"Mg": 6.2, "Ag": 21.0, "Ga": 18.8}}, "structure": {"cell": {"a": 5.441, "b": 13.222, "c": 3.957}, "sites": [["Mg", "2a", 0, 0, 0], ["Ag", "4h", 0.2394, 0.1263, 0.5], ["Ga", "2c", 0, 0.5, 0], ["Ga", "4g", 0.0003, 0.2472, 0], ["Ga", "4h", 0.2357, 0.3738, 0.5]], "relaxed_in": "r²SCAN", "starting_structure": "a calculated one from the Alexandria database"}, "ground_state": {"method": "r²SCAN", "program": "our DFT code", "energy_above_hull_meV_per_atom": 108, "magnetic_order": "none"}, "run_times": {"this_property": ["Our DFT code, r²SCAN single point with Bader charges (16 atoms, 324 k-points): 25 s on 16 vCPUs (Intel Xeon)."]}}